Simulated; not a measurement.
{"formula": "RbSm(CO3)2", "space_group": "C2/c", "property": "surface energy and band edges", "of": {"face": "(0 0 1)", "termination": "O, with O at 0.09 Å and O at 0.82 Å beneath it as cut"}, "method": {"name": "r²SCAN on a slab, with HSE06 for the band edges that are marked so", "program": "our DFT code", "known_error": "In our tests on ten faces, ionisation energies were on average 0.4 eV off in HSE06 and 0.8 in r²SCAN, and up to 1.1 and 1.7 too low (MgO), and seven faces' affinities 0.3 and 0.4 eV off on average, and up to 0.9 and 1.2; the surface energy is untested."}, "notes": ["The band edges are the crystal's own, and leave out the face's states in the gap.", "The cut breaks 9.5 Rb–O (2.88 to 3.37 Å) and 4.7 Sm–O (2.39 Å) bonds per nm², for the two new faces together.", "The band edges leave out the 4f levels of Sm, which may really lie in the gap and set the ionisation energy or the affinity.", "The slab is bare and stoichiometric. A learned potential (PET-OMat) chose its cut and starting positions, from which r²SCAN relaxed it, with its middle held. A reconstruction may have been missed.", "The remaining notes are on the crystal's structure and ground state.", "Sm is calculated as trivalent, with its 4f electrons held in the core, so their moment and levels are left out. Its PAW file is pslibrary's, regenerated with an added f projector that was set by agreement with VASP.", "Sm's empty 4f level may really lie below the conduction band, and narrow the gap.", "The gap in r²SCAN is usually too narrow, unless a real 4f level lies inside it."], "values": {"surface_energy_J_per_m2": 0.39, "ionisation_energy_eV": 6.68, "electron_affinity_eV": 1.84, "ionisation_energy_hse06_eV": 7.57, "electron_affinity_hse06_eV": 1.46, "gap_at_face_eV": 4.63, "filled_surface_states_above_valence_top_eV": 0.2, "tensile_surface_stress_averaged_over_directions_N_per_m": 1.2, "outer_atoms_move_out_from_slab_middle_A": {"O": 0.0}}, "structure": {"cell": {"a": 8.803, "b": 9.589, "c": 7.154, "beta": 111.08}, "sites": [["Rb", "4e", 0, 0.1159, 0.25], ["Sm", "4e", 0, 0.5982, 0.25], ["C", "8f", 0.2279, 0.3786, 0.2531], ["O", "8f", 0.0865, 0.3829, 0.107], ["O", "8f", 0.1738, 0.2212, 0.73], ["O", "8f", 0.2407, 0.0212, 0.6198]], "relaxed_in": "r²SCAN", "starting_structure": "a calculated one from the Materials Project", "slab": {"atoms": 60, "thickness_A": 20.0, "surface_cell": {"a": 6.51, "b": 6.51, "gamma": 94.9}}}, "ground_state": {"method": "r²SCAN", "program": "our DFT code", "energy_above_hull_meV_per_atom": 0, "magnetic_order_without_4f_moments": "none"}, "run_times": {"this_property": ["The learned potential PET-OMat, first guess at the structure, which DFT may not use (20 atoms): 11 s on 4 vCPUs (AMD EPYC).", "The learned potential PET-OMat, screening and relaxations of candidate slabs, 3 runs (at most 128 atoms): from 3.1 min (1 face) to 16 min (13 faces) on 16 vCPUs (AMD EPYC), summing to 24 min.", "Our DFT code, r²SCAN relaxation in a fixed cell, 7 runs (cell with vacuum): from 20 s (40 atoms, 9 k-points, 6 steps) to 2.1 min (40 atoms, 6 k-points, 20 steps) on 16 vCPUs (Intel Xeon), summing to 5.7 min.", "Our DFT code, r²SCAN single point, 7 runs (cell with vacuum): from 14 s (40 atoms, 12 k-points) to 49 s (60 atoms, 12 k-points) on 16 vCPUs (Intel Xeon), summing to 3.2 min.", "Our DFT code, r²SCAN single point, 6 runs: from 13 s (20 atoms, 48 k-points) to 50 s (40 atoms, 4 k-points, cell with vacuum) on 4 vCPUs (Intel Xeon), summing to 3.2 min.", "Our DFT code, r²SCAN single point with band energies, 3 runs (60 atoms, bands at 20 k-points, cell with vacuum): from 50 s (12 k-points) to 64 s (16 k-points) on 16 vCPUs (Intel Xeon), summing to 2.8 min.", "Our DFT code, r²SCAN single point with band energies, 2 runs (20 atoms, bands at 1 k-point): 17 s (18 k-points) and 23 s (45 k-points) on 4 vCPUs (Intel Xeon).", "Our DFT code, HSE06 single point with band energies (20 atoms, 18 k-points, bands at 1 k-point): 49 s on 16 vCPUs (Intel Xeon).", "Our DFT code, HSE06 single point, 3 runs (40 atoms, 4 k-points, cell with vacuum): 7.0 to 12 min each on 16 vCPUs (Intel Xeon), summing to 29 min.", "Together these used 18 vCPU-hours.", "These runs were for 4 cuts of its faces together."]}}